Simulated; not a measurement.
{"formula": "Bi12TiO20", "space_group": "I23", "property": "the band gap in the modified Becke–Johnson potential, a semilocal stand-in for a hybrid", "method": {"name": "the mBJ potential, starting from the crystal as relaxed in r²SCAN", "program": "VASP 6.6.1", "run_in": "mBJ", "in_general": "Tran and Blaha's potential (2009) is made for gaps. It is self-consistent on the ground state's structure and magnetic order, without spin–orbit coupling. In our tests against measured gaps, it erred by 0.2 eV without bias for 29 common s–p semiconductors, where r²SCAN was 0.55 too low. mBJ averaged 0.7 too low for wide-gap insulators, 0.4 for empty d shells and 1.3 for copper(I). Open d shells can be far off. VASP gives the potential and its levels, and our own scripts find the band edges.", "caveats": ["The authors of mBJ fitted its two parameters to the measured band gaps of 23 solids, and this crystal may have been among them."]}, "structure": {"cell": {"a": 10.217}, "sites": [["Bi", "24f", 0.0159, 0.1769, 0.3189], ["Ti", "2a", 0, 0, 0], ["O", "8c", 0.1932, 0.1932, 0.1932], ["O", "8c", 0.3967, 0.3967, 0.3967], ["O", "24f", 0.0125, 0.3667, 0.7478]], "relaxed_in": "r²SCAN", "starting_structure": "a calculated one from the Materials Project"}, "values": {"band_gap_in_mBJ_in_eV": 3.52, "excess_of_the_least_direct_gap_over_the_band_gap_in_mBJ_in_eV": 0.32}, "notes_on_the_results": {"notes": ["Band gap in mBJ, by VASP, on the structure that r²SCAN gave: 3.52 eV, indirect, from Γ to H. The least direct gap is 3.84 eV, at a point near k = (0.53, 0, 0). Here k is in the reciprocal axes of the conventional cell.", "The potential's strength c, which follows from the cell's mean of |∇ρ|/ρ, is 1.37. Becke and Johnson's own potential has c = 1.", "Band gap in r²SCAN itself, by our DFT code in the ground state: 2.86 eV, indirect, from Γ to H."]}, "run_times": {"this_calculation": ["VASP, mBJ ground state and band-edge search (33 atoms, 3×3×3 k-mesh): 30 min on 16 vCPUs (AMD EPYC)."]}}